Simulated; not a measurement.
{"formula": "CaBe13", "space_group": "Fm-3c", "property": "surface energy and work function", "of": {"face": "(1 0 0)", "terminations": ["Ca, with 2 Be at 0.75 Å beneath it as cut", "2 Be, with 2 Be at 0.66 Å and 5 Be at 1.81 Å beneath it as cut"]}, "method": {"name": "r²SCAN on a slab", "program": "dft", "known_error": "In our r²SCAN tests, work functions were 0.2 eV too low on average and up to 0.7 (37 faces of 16 crystals), and five elements' mean surface energies within 21% of measurement; compounds' are untested."}, "notes": ["The surface stress is rough: in our test on one face of a metal, it went from 0.8 to 1.9 N/m with the mesh and the thickness.", "The slab's two sides differ, so its energy and stress are their means, and any pair of numbers is in the order of the terminations.", "The slab is bare and stoichiometric. A learned potential (PET-OMat) chose its cut and starting positions, from which r²SCAN relaxed it, with its middle held. A reconstruction may have been missed, and no other thickness was tried."], "values": {"mean_surface_energy_J_per_m2": 2.04, "work_function_eV": [2.43, 4.89], "mean_tensile_surface_stress_averaged_over_directions_N_per_m": 0.9, "outer_atoms_move_out_from_slab_middle_A": [{"Ca": 0.0}, {"Be": -0.07}]}, "structure": {"cell": {"a": 10.247}, "sites": [["Ca", "8a", 0.25, 0.25, 0.25], ["Be", "8b", 0, 0, 0], ["Be", "96i", 0, 0.1119, 0.1766]], "relaxed_in": "r²SCAN", "starting_structure": "a calculated one from the Materials Project", "slab": {"atoms": 56, "thickness_A": 10.2, "surface_cell": {"a": 7.25, "b": 7.25, "gamma": 90.0}}}, "ground_state": {"method": "r²SCAN", "program": "dft", "energy_above_hull_meV_per_atom": 0, "magnetic_order": "none"}, "notes_on_the_results": {"notes": ["The cut breaks 45.7 Ca–Be (3.02 Å) and 30.5 Be–Be (2.21 to 2.27 Å) bonds per nm², for the two new faces together.", "Another cut of this face gives 1.98 J/m²."]}, "run_times": {"this_property": ["The learned potential PET-OMat, first guess at the structure, which DFT may not use (28 atoms): 9 s on 4 vCPUs (Intel Xeon).", "The learned potential PET-OMat, screening and relaxations of candidate slabs, 4 runs: from 90 s (at most 112 atoms, 1 face) to 6.0 min (at most 200 atoms, 5 faces) on 16 vCPUs (AMD EPYC), summing to 15 min.", "r²SCAN relaxation in a fixed cell, 7 runs (cell with vacuum): from 15 s (56 atoms, 25 k-points, 4 steps) to 2.0 min (112 atoms, 15 k-points, 5 steps) on 16 vCPUs, summing to 6.8 min.", "r²SCAN single point, 11 runs: from 13 s (28 atoms, 704 k-points) to 4.5 min (112 atoms, 40 k-points, cell with vacuum) on 16 vCPUs, summing to 14 min.", "Together these used 9.7 vCPU-hours.", "These runs were for 7 cuts of its faces together."]}}